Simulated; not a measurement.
{"formula": "Ru2MnGe", "space_group": "Fm-3m", "property": "relaxed structure and ground state", "method": {"name": "optB88-vdW", "program": "VASP 6.6.1", "in_general": "The crystal is relaxed with density functional theory in VASP, a plane-wave PAW code, using optB88-vdW, a nonlocal van der Waals functional, with spin. DFT starts from a learned potential's guess (PET-MAD or PET-OMat) where that lies near the starting structure, and from the starting structure too where the guess goes far. A few collinear magnetic orders are tried wherever a moment survives, and the relaxation keeps the starting symmetry unless such an order lowers it. All this is at 0 K, for perfectly ordered crystals, without zero-point energy, spin–orbit coupling or a Hubbard U. VASP gives the energies, forces and stresses, and our own optimiser moves the atoms and the cell, with the stress corrected for the finite cutoff.", "caveats": ["This functional's exchange is a GGA's, which makes a magnetic insulator's gap far too narrow, or closes it. In our test rev-vdW-DF2 gave NiCl₂ 1.0 eV, where HSE06 gave 4.2."]}, "notes": ["This functional's exchange is a GGA's, which makes a magnetic insulator's gap far too narrow, or closes it. In our test rev-vdW-DF2 gave NiCl₂ 1.0 eV, where HSE06 gave 4.2."], "values": {"volume_Å3_per_atom": 13.5, "density_g_per_cm3": 10.14, "formation_energy_eV_per_atom": -0.215, "band_gap_eV": 0.0, "magnetic_order": "antiferromagnetic", "net_spin_moment_μB_per_formula_unit": 0.0, "largest_atomic_spin_moment_μB": 3.02}, "structure": {"cell": {"a": 6.001}, "sites": [["Ru", "8c", 0.25, 0.25, 0.25], ["Mn", "4a", 0, 0, 0], ["Ge", "4b", 0.5, 0.5, 0.5]], "relaxed_in": "optB88-vdW", "starting_structure": "a calculated one from the Materials Cloud three-dimensional crystals database, as copied in the data set Massive Atomic Diversity", "before_relaxation": {"space_group": "Fm-3m", "cell": {"a": 5.924}, "sites": [["Ru", "8c", 0.25, 0.25, 0.25], ["Mn", "4a", 0, 0, 0], ["Ge", "4b", 0.5, 0.5, 0.5]]}}, "notes_on_the_results": {"notes": ["Relaxed Ru₂MnGe: space group Fm-3m, 4 atoms in the primitive cell, 13.50 Å³ per atom, 10.14 g/cm³", "Neighbours: Ru has 4 Mn at 2.60 Å, 4 Ge at 2.60 Å and 6 Ru at 3.00 Å. Mn has 8 Ru at 2.60 Å and 6 Ge at 3.00 Å. Ge has 8 Ru at 2.60 Å and 6 Mn at 3.00 Å.", "Formation energy: −0.215 eV per atom, from hcp Ru (space group P6_3/mmc), antiferromagnetic γ-Mn (space group I4/mmm, not its usual form) and Ge (space group Fd-3m).", "Magnetism: antiferromagnetic, with no net moment. Spins are opposed in half of the Mn–Mn pairs at 4.24 Å and in all at 6.00 Å. The spins form alternating (111) layers, 3.5 Å apart. The moments within atomic spheres, whose radii are about 0.4 of each atom's shortest bond and so grow with it, are Ru ±0.07, Mn ±3.02 μB.", "This is the lowest state found from five collinear starts. On the structure relaxed from parallel spins, rougher runs with fewer k-points give the states these energies in meV per Mn, by the share of Mn–Mn pairs that are opposed: this order (half at 4.24 Å and all at 6.00 Å), −38; parallel, 0; 2/3 at 4.24 Å and none at 6.00 Å, +46; 2/3 at 4.24 Å and 1/3 at 6.00 Å, +63. With each relaxed and with the full k-points, this state lies 36 meV per Mn below parallel spins. The list leaves out the state without moments, which lies at +1088.", "Band gap (optB88-vdW): none, so it is a metal. The density of states at the Fermi level, averaged over about 0.1 eV, is 0.64 per eV per atom."]}, "run_times": {"this_calculation": ["VASP, optB88-vdW single point, 8 runs: from 20 s (4 atoms, 432 k-points, light settings) to 3.6 min (8 atoms, 500 k-points, spin-polarised) on 16 vCPUs, summing to 10 min.", "VASP, optB88-vdW single point (16 atoms, 128 k-points, spin-polarised, light settings): 3.8 min on 32 vCPUs (AMD EPYC).", "The learned potential PET-OMat, finite-difference Hessian to precondition DFT's relaxation, 4 runs: from 8 s to 12 s (both of those: 4 atoms) on 4 vCPUs (AMD EPYC), summing to 39 s.", "VASP, optB88-vdW relaxation, 4 runs (spin-polarised, 3 steps): from 2.0 min (4 atoms, 7×7×7 k-mesh) to 9.1 min (8 atoms, 500 k-points) on 16 vCPUs, summing to 20 min.", "VASP, optB88-vdW single point with band energies (8 atoms, 500 k-points, bands at 150 k-points, spin-polarised): 6.6 min on 16 vCPUs (AMD EPYC).", "Together these used 12 vCPU-hours."]}}